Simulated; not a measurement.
{"formula": "CaZrRh", "space_group": "P4/nmm", "property": "electric field gradients and quadrupole couplings", "method": {"name": "r²SCAN", "program": "dft", "known_error": "In our tests on 74 crystals, 83 quadrupole couplings of various elements lay typically 10% from the measured ones, and within 25% four times in five, though small ones can be far off."}, "notes": ["The gradients are for atoms at rest. Vzz is the tensor's principal value of largest size. A coupling is the size of eQVzz/h, for the isotope's tabulated quadrupole moment Q (Stone, IAEA, INDC(NDS)-0833, 2021)."], "caution": "Some of these results are doubtful; see the notes after them.", "values": {"sites": {"Ca": {"Vzz_1e21_V_per_m2": -1.31, "asymmetry": 0.0, "Vzz_axis": "along c (towards a neighbouring Rh)", "isotope": "43Ca", "quadrupole_coupling_size_MHz": 1.29, "highest_NQR_line_MHz": 0.276}, "Zr": {"Vzz_1e21_V_per_m2": 5.46, "asymmetry": 0.0, "isotope": "91Zr", "quadrupole_coupling_size_MHz": 23.2, "highest_NQR_line_MHz": 6.97}, "Rh": {"Vzz_1e21_V_per_m2": -4.3, "asymmetry": 0.0}}}, "structure": {"origin_choice": 2, "cell": {"a": 4.591, "c": 7.048}, "sites": [["Ca", "2c", 0.25, 0.25, 0.3705], ["Zr", "2a", 0.75, 0.25, 0], ["Rh", "2c", 0.25, 0.25, 0.8117]], "relaxed_in": "r²SCAN", "starting_structure": "a calculated one from the Alexandria database"}, "ground_state": {"method": "r²SCAN", "program": "dft", "energy_above_hull_meV_per_atom": 67, "magnetic_order": "none"}, "notes_on_the_results": {"notes": ["At Zr and Rh, a coarser mesh of k-points may change the gradient by up to a quarter, or by 0.04 × 10²¹ V/m² where it is small."]}, "run_times": {"this_property": ["r²SCAN single point with electric field gradients (6 atoms, 2,592 k-points): 6 s on 16 vCPUs (AMD EPYC).", "r²SCAN single point with electric field gradients (6 atoms, 1,176 k-points): 17 s on 4 vCPUs (AMD EPYC).", "Together these used 2.7 vCPU-minutes."]}}